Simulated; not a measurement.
{"formula": "Ti2Pt2Cu2ZnAl", "space_group": "P-4m2", "property": "optical response and colour of a metal", "method": {"name": "r²SCAN", "program": "dft", "known_error": "In our tests on 21 metals, its reflectance near 633 nm missed the measured one by 4 percentage points in the median, but by 19 to 28 in copper, TiN and AuAl₂, and in an earlier test by 38 in VN."}, "notes": ["The spectrum is that of independent particles, without local fields or spin–orbit coupling. The free electrons' damping isn't calculated, but taken as 0.1 eV. The transitions between bands are smeared by 0.1 eV, and their lifetimes, which would smooth peaks and dips, are left out.", "A reflectance is a flat surface's at normal incidence, and the colour is that of its mirror reflection in daylight. They and ε are means over polarisations. The film is free-standing and has that mean ε, and the sunlight is AM1.5G. The sphere is far smaller than the wavelength, and a value for a range is a mean over photon energy. The dip is the lowest clear local minimum from 390 to 750 nm, and its place is only rough.", "r²SCAN puts the filled d bands of Cu too high, so any transitions from them begin too low, in a true metal by some tenths of an eV.", "The lowest plasmon is taken as the first energy at which ε₁ rises through zero with an ε₂ under 2, or under 5 if that zero is sharp. The strongest peak of energy loss can lie far higher. Over 8 eV ε₁ often grazes zero, so the plasmon can be many eV wide, and another zero could have counted. Its energy hasn't been tested against measurement."], "structure": {"cell": {"a": 4.32, "c": 6.082}, "sites": [["Ti", "1a", 0, 0, 0], ["Ti", "1c", 0.5, 0.5, 0.5], ["Pt", "2g", 0, 0.5, 0.2585], ["Cu", "2g", 0, 0.5, 0.757], ["Zn", "1b", 0.5, 0.5, 0], ["Al", "1d", 0, 0, 0.5]], "relaxed_in": "r²SCAN", "starting_structure": "a calculated one from the Open Quantum Materials Database"}, "values": {"unscreened_plasma_energy_of_free_electrons_eV": 3.16, "polarisation_of_plasmon_and_onset": "none, as they are those of the mean ε", "lowest_plasmon_eV": 15.01, "interband_onset_eV": null, "reflectance_percent": {"450 nm": 40, "550 nm": 48, "633 nm": 55, "650 nm": 55}, "permittivity_at_633_nm": {"ε1": -0.2, "ε2": 21}, "dip_in_reflectance": {"wavelength_nm": 420, "reflectance_percent": 38}, "interband_ε2": {"0.5 eV": 9.3, "0.75 eV": 4.1, "1 eV": 25, "1.25 eV": 44, "1.5 eV": 30, "2 eV": 20, "3 eV": 11, "5 eV": 10}, "plasmonic_quality_−ε1/ε2_at_633_nm": 0.01, "colour_CIELAB": {"L*": 76, "a*": 0, "b*": 8, "C*": 8}, "sunlight_absorbed_by_an_opaque_piece_percent": 48, "daylight_through_a_10_nm_film_percent": 26, "width_of_hyperbolic_range_eV": 0.0, "absorption_of_a_small_sphere_in_water_um2_per_um3": {"400 to 700 nm": 15, "700 to 1350 nm": 3.7}, "mean_interband_ε2_from_800_to_2500_nm": 23}, "ground_state": {"method": "r²SCAN", "program": "dft", "energy_above_hull_meV_per_atom": 14, "magnetic_order": "none"}, "notes_on_the_results": {"notes": ["The mean ε₁ first rises through zero at 0.62 eV, but with an ε₂ of 9.0 that is too damped to count as a plasmon. The lowest zero that is sharp, or has little loss, is the plasmon at 15.01 eV.", "Up to 8 eV, the mean ε₂ of the transitions between bands has local peaks of 44 at 1.3 eV and 17 at 4.4 eV. It is already over 1 at 0.3 eV, the lowest energy that is looked at, so no onset is given. A clear window, in which it stays under 1 just above the plasmon, is looked for only where the plasmon lies under 5 eV.", "At 633 nm, by axis, ε is 0.19 + 21i across c and −0.97 + 20i along c.", "Between 0.5 and 5 eV, a small sphere of it in water absorbs with its most prominent peak at 2.69 eV, where its cross-section for each volume is 22 μm² per μm³ and ε is 0.83 + 11i for the polarisation that absorbs most. By 5 eV that cross-section has risen further, to 49. The sphere's plasmon needs ε₁ near −3.5 and a small ε₂.", "From 1.88 eV to 1.98 eV, ε₁ is negative for one polarisation and positive for another, and that is the widest of several such stretches. But to count as hyperbolic it has to be larger in size than ε₂ in both, and no such range is 0.05 eV wide. Within that stretch it comes nearest at 1.92 eV, where ε is 0.68 + 22i across c and −0.88 + 22i along c."]}, "run_times": {"this_property": ["r²SCAN single point with independent-particle optics (8 atoms, 490 k-points, 245-point k-mesh for the optics, 114 bands, k·p interpolation between the k-points): 60 s on 4 vCPUs (AMD EPYC)."]}}